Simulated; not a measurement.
{"formula": "KMnF3", "space_group": "Pnma", "property": "Bader charges", "method": {"name": "r²SCAN+U (U = 1.7 eV on Mn), with Bader's analysis of the density", "program": "our DFT code", "known_error": "In our tests on over 100 crystals, our DFT code's and VASP's mean charges of an element differed by 0.01 e in the median, and by about 0.3 e at most, in perchlorates, where our DFT code's match a calculation with all the electrons."}, "notes": ["A Bader charge is not an oxidation state: in a salt it's usually smaller, and in an alloy it also counts how the atoms share the space.", "Our own script averages the atoms' charges, and gives any maximum of the density on a bond between two like atoms of a non-metal or metalloid to those atoms.", "The remaining notes are on the crystal's structure and ground state.", "In our tests on five chlorides and bromides, the gap in r²SCAN with a U was up to 1.5 eV too narrow. We have tested no fluoride, whose gap may be several eV too narrow.", "r²SCAN+U can choose the wrong magnetic order, or give one to a crystal that really has none."], "structure": {"cell": {"a": 5.898, "b": 8.363, "c": 5.916}, "sites": [["K", "4c", 0.0125, 0.25, 0.4984], ["Mn", "4a", 0, 0, 0], ["F", "4c", 0.4958, 0.25, 0.5393], ["F", "8d", 0.2271, 0.5201, 0.7272]], "relaxed_in": "r²SCAN+U (U = 1.7 eV on Mn)", "starting_structure": "a calculated one from the Materials Project"}, "values": {"mean_charges_e": {"K": 0.9, "Mn": 1.64, "F": -0.85}, "mean_basin_volumes_Å3": {"K": 18.6, "Mn": 9.6, "F": 14.9}}, "ground_state": {"method": "r²SCAN+U", "program": "our DFT code", "energy_above_hull_meV_per_atom": 0, "magnetic_order": "antiferromagnetic"}, "notes_on_the_results": {"notes": ["The remaining notes are on the crystal's structure and ground state.", "The crystal's relaxation began in space group P2_1/m with 20 atoms in the primitive cell, and ended within 0.03 Å of the higher symmetry of space group Pnma."]}, "run_times": {"this_property": ["Our DFT code, r²SCAN+U single point with Bader charges (20 atoms, 150 k-points, spin-polarised): 55 s on 16 vCPUs (AMD EPYC)."]}}